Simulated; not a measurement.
{"fragment": "HCO", "formula": "CHO", "covered_by": "CO*, 6 in the cell, or 5.9 a nm²", "face": "Ru(0001)", "about": "Part of a network of reactions for the thermal atomic layer deposition of Ru on itself. The slab was cut from the crystal at rev-vdW-DF2's lattice (a = 2.711, c = 4.276 Å), and is 6.4 Å thick, with its lowest 50% of atoms held. In rev-vdW-DF2's tests of this slab with Cl, CO and an adatom, a finer k-mesh than the energies' moved an energy of adsorption by up to 0.01 eV (0.5%), a wider cell (where the site was the same) by 0.01 eV (0.6%), and more held layers by 0.07 eV (3.3%), where the percentages are of those energies' mean size.", "method": "Plane-wave PAW DFT in our DFT code. rev-vdW-DF2 made the structures and vibrations, from starts that learned potentials proposed, and r²SCAN+rVV10, optB88-vdW and RPBE are single points on those structures. optB88-vdW is close kin to rev-vdW-DF2, so their agreement shows little. RPBE has no dispersion, so it binds large fragments too weakly, to the slab and to each other. A star marks what is adsorbed. Energies are electronic, with no zero-point energy unless they say so. PET-MAD ran with D3 dispersion. The slab is Ru64, with its lowest 32 atoms held, in a cell of 1.02 nm² by 22.5 Å, with a dipole correction. Its k-mesh is 2×2 shifted for structures and 3×3 shifted for energies, which are extrapolated from a Gaussian smearing of 0.2 eV. Each energy had a search for lower electronic states. rev-vdW-DF2's also tested for a magnet, and the other methods have spin only where it found one. In a bond or a structure the slab's atoms are marked (s) and the layer's (l), and z is from the slab's highest atom under the layer alone. Atoms count as bonded within 1.22 times the sum of their covalent radii plus 0.1 Å, and hollows of different stacking aren't told apart. Wavenumbers are with the slab held still, so by the reduced mass the stretch of a bond to one of its atoms is too low, by up to about half where that atom is much the lighter. The layer is held still too, so the stretch of a heavy atom's bond to one of its light atoms can be several times too low. The layer's copies are spectators, and whatever the equation names is added to them. Every structure has that same count, which stay whole on the slab but are arranged anew, and its energy is taken against the layer alone, as its own search arranged it, which needn't be the lowest way. What is added can squeeze the spectators into the rest of a small cell, which can cost more than on a wide face at this coverage. Only a metal atom that is added, bare or in a complex, may bond to spectators, and not if one of its ligands is their like. Any other bond to one counts as another species, and so as another step. Whether such a layer would form, or last at a process's temperature, isn't tested here.", "the_layer_alone_in_rev-vdW-DF2": {"copies_by_their_bonds": {"C to 1 Ru": 6}}, "known_errors": ["Against 9 binding energies of H, O and small molecules on Ru, Rh and Ir, derived from measurements, the mean absolute error was 0.33 eV (29% of the mean size) in rev-vdW-DF2, 0.49 (43%) in r²SCAN+rVV10, 0.33 (29%) in optB88-vdW and 0.29 (25%) in RPBE. In rev-vdW-DF2, all of them were too strong. RPBE's error is mostly that of NH₃ and two alkanes, which it binds too weakly or not at all. In rev-vdW-DF2, 7 differences between them of over 0.2 eV (0.61 on average) were 25% off, and 100% had the right sign. So rev-vdW-DF2 missed our pass mark (0.2 eV and 25%, with differences under 50% off and 85% right in sign). Trends between faces are barely tested. No measured case had a halogen, a precursor or a large ligand, or was on Mo or a compound.", "That check is of clean faces. Among spectators only two values were checked, water's binding among O on Ru and CO's barrier to burning among O on Rh (with 0.44 of a layer, against the measured 0.5), and the mean absolute error was 0.18 eV (20% of the mean size) in rev-vdW-DF2, 0.33 (37%) in r²SCAN+rVV10, 0.18 (21%) in optB88-vdW and 0.27 (30%) in RPBE. These are too few for a pass.", "A lower arrangement may exist. A fragment that is no step's reactant has seldom had such a start.", "Of 161 random states and tops on covered faces, a search twice as long from another seed found one lower by over 0.1 eV for 29 (18%), by 1.12 eV at most, and only a higher one for 25. It found one for 1 of the 2 that had none.", "In 14 random cases with no spin in the narrower cells, VASP's r²SCAN+rVV10 gave the saddles' heights over their two ends within 0.008 eV of this program's on average (1.0% of their mean size), and 0.04 eV at worst."], "search": "The learned potential PET-MAD relaxed 72 starts, and then 32 changes to the lowest. Some were set aside, as it broke up (6 starts); it bonded to a spectator (5 starts). Another learned potential relaxed the lowest again. DFT relaxed 5 of the proposed structures.", "reaction": "CH4(g) + H2O(g) → HCO* + 2.5 H2(g)", "its_energy_eV": {"covered": {"rev-vdW-DF2": 1.18, "r²SCAN+rVV10": 1.34, "optB88-vdW": 1.2, "RPBE": 2.19, "range": "1.01 eV, 68% of their mean size (0.16 eV without RPBE)", "signs": "agree"}, "clean": {"rev-vdW-DF2": 1.14, "r²SCAN+rVV10": 1.23, "optB88-vdW": 1.13, "RPBE": 1.88}}, "rise_from_the_clean_face_eV": {"rev-vdW-DF2": 0.04, "r²SCAN+rVV10": 0.11, "optB88-vdW": 0.08, "RPBE": 0.31, "range": "0.27 eV, 200% of their mean size (0.07 eV without RPBE)", "signs": "agree"}, "in_rev-vdW-DF2": {"bonded": "C to 2 Ru; O to 1 Ru", "bonded_on_the_clean_face": "C to 2 Ru; O to 2 Ru", "bonds_to_the_slab_Å": {"C1–Ru(s)": [2.07, 2.17], "O3–Ru(s)": [2.07]}, "own_bonds_Å": {"C1–H2": 1.11, "C1–O3": 1.31}, "bader_charge_e": -0.49, "bader_charges_e": {"C1": 0.4, "H2": 0.09, "O3": -0.98}, "work_function_eV": {"the_layer_alone": 6.17, "with_it": 6.16}, "wavenumbers_cm-1": "105 225 266 374 546 754 1169 1216 2902", "to_the_nearest_spectators_Å": ["C1–C(l) 2.79", "O3–C(l) 3.28", "C1–C(l) 3.70"], "structure_Å": "C1 0.00 0.00 1.58; H2 -0.03 -0.64 2.48; O3 -0.37 1.24 1.78; Ru(s) -1.36 -0.36 -0.08; Ru(s) 1.31 -0.36 0.02; Ru(s) -0.06 2.06 -0.09; C(l) 2.60 -1.01 1.45; C(l) 2.76 2.23 1.87; C(l) -2.39 -2.81 1.84"}, "doubts": ["Some of these results are doubtful; see the notes after them."], "notes_on_the_results": {"doubts": ["In rev-vdW-DF2 1 of 5 starts of HCO* didn't stay as they were. The lowest of those became CO* + H*, 0.77 eV below the given state, which may be short-lived.", "In rev-vdW-DF2 2 of 5 starts of HCO* on the clean face didn't stay as they were. The lowest of those became CO* + H*, 1.00 eV below the given state, which may be short-lived."]}, "run_times": ["a search for a fragment's layers with the learned potential PET-MAD (104 atoms): 2,716 s on 16 vCPUs (AMD EPYC).", "anneals by molecular dynamics, and relaxations with a learned potential, and not DFT (76 atoms): 101 s on one shared H100.", "relaxations with a learned potential, and not DFT, 2 runs (76 to 79 atoms): 2 s each on one shared H100.", "rev-vdW-DF2 relaxation of a slab in our DFT code, 9 runs (76 to 79 atoms): 64 to 308 s each on 16 vCPUs (AMD EPYC, Intel Xeon).", "rev-vdW-DF2 single point on a slab in our DFT code, with a search for lower electronic states, 4 runs (76 to 79 atoms): 46 to 561 s each on 16 vCPUs (AMD EPYC, Intel Xeon).", "a search for a fragment's poses with the learned potential PET-MAD (67 atoms): 106 s on 16 vCPUs (AMD EPYC).", "a search for a fragment's poses among spectators with the learned potential PET-MAD (79 atoms): 435 s on 16 vCPUs (Intel Xeon).", "r²SCAN+rVV10 single point on a slab in our DFT code, with a search for lower electronic states, 2 runs (76 to 79 atoms): 111 to 148 s each on 16 vCPUs (AMD EPYC).", "optB88-vdW single point on a slab in our DFT code, with a search for lower electronic states, 2 runs (76 to 79 atoms): 48 to 54 s each on 16 vCPUs (AMD EPYC).", "RPBE single point on a slab in our DFT code, with a search for lower electronic states, 2 runs (76 to 79 atoms): 41 to 83 s each on 16 vCPUs (AMD EPYC, Intel Xeon).", "rev-vdW-DF2 force constants of an adsorbate by finite differences in our DFT code (79 atoms): 296 s on 16 vCPUs (AMD EPYC)."]}